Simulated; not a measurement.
{"material": "P4/mmm TiAlN₂(001) [rock salt (100)] on P6₃/mcm Ti₅Si₃(10-10)", "family": "joints between two conductors", "design": {"substrate": "Ti5Si3", "film": "TiAlN2", "fit": 1}, "method": "One abrupt interface between two stoichiometric slabs in vacuum, at 0 K, with the film strained to the substrate. Indices are on the axes of each space group's standard setting. Each crystal was relaxed beforehand in r²SCAN+rVV10 in VASP. The learned potential PET-MAD ranked its faces and endings, and with D3 chose the arrangement, and but for magnetic metals and some other magnets set the film's thinning and inner displacements and each slab's far face, which DFT holds as they are. r²SCAN+rVV10 in our DFT code (PAW, 480 eV, dipole correction) relaxed up to 6 Å on each side of the interface, and the same atoms of each slab alone, for up to three pairs of endings. The values are those of the pair with the highest work of separation less the cost of its two cuts, which is the potential's less what the bare slabs gain in DFT.", "check_against_measurements": {"summary": "The works were compared with published values for 30 pairs. The 6 pairs of solid elements, whose values rest on estimated surface energies, were 0.27 J/m² off (root mean square), but the 24 of a metal on a carbide, nitride or boride, mostly measured as liquid drops and then raised by 28% (the median by which the solid metals' calculated surface energies exceed their liquids' measured surface tensions), were 1.3 J/m² too high on average, and their differences hardly beat predicting none (1.15 against 1.26 J/m²). The work functions of 41 faces, nearly all of elements, were 0.31 eV off, and 0.11 eV too low on average. Works between other compounds, and the distance, are unchecked. About a fifth of the library was added after this comparison: most of its magnets, ordered alloys and semimetals, every crystal of over 24 atoms, and those with Pr, Nd or a noble gas.", "properties": {"work of separation": {"bar": "missed, with an error in a change of 1.18 J/m², against a bar of 0.45 and 1.44 for predicting no change", "least_change_taken_as_resolved": "1.45 J/m²"}, "contact potential": {"bar": "missed, with an error in a change of 0.41 eV, against a bar of 0.30 and 0.82 for predicting no change", "least_change_taken_as_resolved": "0.45 eV"}}}, "warnings": ["Under this face, TiAlN₂'s ordered cell has planes with unlike shares of Al and Ti, where a random alloy's are alike. So its bare levels and the values belong to this ordering and ending, and needn't be the alloy's.", "TiAlN₂ is a small ordered cell, which stands for a crystal whose mixed atoms are usually disordered.", "Nothing tests how far the two crystals would react in time, or whether this interface could be grown. Other faces, endings or oxygen contents can give very different values."], "substrate": {"formula": "Ti5Si3", "space_group": "P6_3/mcm", "lattice_lengths_A": [7.44, 7.44, 5.104], "face": "(10-10)", "cells_in_the_ending": 1, "outer_planes_before_relaxing": "Ti₂, Ti₂ at 0.5 Å, Si₂ at 0.9 Å, Si₂ at 2.3 Å", "on_the_relaxed_bare_face": "each element's outermost atom lies at a depth of 0.0 Å for Ti and 0.5 Å for Si", "bare_work_function_eV": 3.68}, "film": {"formula": "TiAlN2", "space_group": "P4/mmm", "lattice_lengths_A": [2.923, 2.923, 4.207], "face": "(001)", "cells_in_the_ending": 1, "outer_planes_before_relaxing": "TiN, AlN at 2.1 Å", "on_the_relaxed_bare_face": "each element's outermost atom lies at a depth of 0.0 Å for N, 0.0 Å for Ti and 2.1 Å for Al", "note": "The lattice lengths are the unstrained crystal's, and the bare levels the strained film's.", "bare_work_function_eV": 1.68}, "fit": "9 cells of TiAlN₂(001) on 2 of Ti₅Si₃(10-10), with [1-30] along [1-213], in 75.9 Å² and 172 atoms; the film is strained by +3.1% and −4.3% in the plane and +0.6% along its normal", "values": {"work_of_separation_J_per_m2": 3.6, "shortest_distance_across_A": 2.16, "contact_potential_eV": -2.0}, "standard_errors": {}, "definitions": {"work_of_separation_J_per_m2": "The energy to part the interface into two relaxed slabs, with the film still strained.", "shortest_distance_across_A": "The shortest distance between an atom of the substrate and one of the film.", "contact_potential_eV": "The film's work function less the substrate's, on the bare faces that join."}, "search": ["the learned potential PET-MAD, with D3's dispersion, relaxed 48 placings of 6 pairs of endings, and has a work of separation of 3.43 J/m² for this one", "Ti₅Si₃ ends, before relaxing and in one cell of its face, in Ti₂, Ti₂ at 0.5 Å, Si₂ at 0.9 Å, Si₂ at 2.3 Å", "TiAlN₂ ends, before relaxing and in one cell of its face, in TiN, AlN at 2.1 Å", "TiAlN₂'s indices are on its ordered cell's axes, and its (001) is the (100) face of its parent rock salt"], "other_endings": ["in the same DFT with TiAlN₂ ending in AlN, TiN at 2.1 Å, which ranks 0.66 J/m² behind: contact potential −1.12 eV and work of separation 2.95 J/m², with a bare work function of 2.56 eV for TiAlN₂ and N–Ti nearest across (its joined cell's furthest atom, of Ti, moved 0.55 Å)", "in the same DFT with Ti₅Si₃ ending in Ti₂Si₂, Ti₂ at 1.6 Å, Ti₂ at 2.1 Å, Si₂ at 2.5 Å, which ranks 1.02 J/m² behind: contact potential −2.31 eV and work of separation 2.58 J/m², with a bare work function of 3.98 eV for Ti₅Si₃ and N–Ti nearest across (its joined cell's furthest atom, of Ti, moved 0.51 Å)"], "bonding": "shortest distance across 2.16 Å (N–Ti, the film's atom first); contacts within 1.17 times their covalent radii and 0.7 Å of both atoms' shortest: N–Ti 9.2 per nm² at 2.16–2.56 Å, Ti–Ti 19.8 per nm² at 2.66–3.21 Å, Ti–Si 5.3 per nm² at 2.68–2.84 Å", "structure": {"cell_A": [[5.104, 7.44, 0.0], [-5.104, 7.44, 0.0], [0.0, 0.0, 38.4]], "symbols": "Ti Ti Si Si Ti Ti Ti Ti Si Si Si Si Ti Ti Ti Ti Ti Ti Si Si Ti Ti Ti Ti Si Si Si Si Ti Ti Ti Ti Ti Ti Si Si Ti Ti Ti Ti Si Si Si Si Ti Ti Ti Ti Ti Ti Si Si Ti Ti Ti Ti Si Si Si Si Ti Ti Ti Ti Al N Ti N Al N Ti N Al N Ti N Al N Ti N Al N Ti N Al N Ti N Al N Ti N Al N Ti N Al N Ti N Al N Ti N Al N Ti N Al N Ti N Al N Ti N Al N Ti N Al N Ti N Al N Ti N Al N Ti N Al N Ti N Al N Ti N Al N Ti N Al N Ti N Al N Ti N Al N Ti N Al N Ti N Al N Ti N Al N Ti N Al N Ti N", "substrate_atoms": 64, "positions_from_the_learned_potential_A": [[-1.28, 9.36, 7.42], [1.28, 5.53, 7.41], [-1.27, 11.97, 7.31], [1.26, 2.92, 7.31], [3.83, 6.5, 8.89], [-3.83, 8.38, 8.89], [-0.0, 3.72, 9.46], [2.55, 3.72, 9.46], [1.28, 5.99, 9.84], [-1.28, 8.89, 9.85], [-1.28, 12.62, 11.22], [1.28, 2.25, 11.22], [-0.0, 7.44, 11.61], [2.55, 7.44, 11.61], [1.28, 4.65, 12.13], [-1.28, 10.23, 12.13], [-1.26, 13.01, 13.73], [1.26, 1.88, 13.74], [-1.31, 8.24, 13.74], [1.28, 6.63, 13.73], [-1.34, 10.2, 15.35], [1.31, 4.65, 15.36], [0.0, 14.84, 15.81], [-2.55, 7.45, 15.95], [1.17, 2.26, 16.26], [-1.22, 12.56, 16.23], [-1.17, 8.92, 17.76], [1.21, 6.02, 17.7], [-0.13, 3.62, 18.28], [2.49, 3.69, 17.95], [-3.92, 8.3, 18.46], [3.73, 6.41, 18.4], [-1.28, 1.92, 7.42], [1.28, 12.97, 7.41], [-1.27, 4.53, 7.31], [1.26, 10.36, 7.31], [-1.27, 6.5, 8.89], [1.27, 8.38, 8.89], [-0.0, 11.16, 9.46], [-2.55, 3.72, 9.46], [-3.83, 5.99, 9.84], [3.83, 8.89, 9.85], [-1.28, 5.18, 11.22], [1.28, 9.69, 11.22], [5.1, 7.44, 11.61], [-2.55, 7.44, 11.61], [1.28, 12.09, 12.13], [-1.28, 2.79, 12.13], [-1.25, 5.58, 13.74], [1.25, 9.29, 13.71], [3.81, 8.24, 13.72], [-3.78, 6.65, 13.73], [-1.31, 2.82, 15.29], [1.3, 12.09, 15.28], [0.0, 7.47, 15.87], [2.55, 7.44, 15.85], [1.16, 9.73, 16.18], [-1.14, 5.22, 16.26], [3.91, 8.83, 17.58], [-3.91, 5.96, 17.62], [0.06, 11.19, 18.29], [-2.52, 3.73, 17.68], [1.5, 8.55, 18.39], [-1.29, 6.5, 18.58], [-2.59, 5.54, 31.0], [-0.61, 5.12, 31.09], [-0.61, 5.12, 28.92], [-2.59, 5.53, 28.92], [-2.59, 5.53, 26.83], [-0.61, 5.12, 26.83], [-0.62, 5.12, 24.74], [-2.6, 5.53, 24.76], [-2.63, 5.52, 22.65], [-0.62, 5.11, 22.73], [-0.61, 5.06, 20.73], [-2.56, 5.55, 20.68], [-0.33, 7.19, 31.0], [1.66, 6.77, 31.09], [1.66, 6.77, 28.92], [-0.33, 7.19, 28.92], [-0.33, 7.19, 26.83], [1.66, 6.77, 26.83], [1.67, 6.79, 24.73], [-0.32, 7.19, 24.76], [-0.3, 7.2, 22.65], [1.67, 6.78, 22.65], [1.6, 6.67, 20.41], [-0.38, 7.14, 20.66], [1.94, 8.84, 31.0], [3.92, 8.43, 31.09], [3.93, 8.43, 28.92], [1.94, 8.84, 28.92], [1.94, 8.84, 26.83], [3.93, 8.43, 26.83], [3.91, 8.42, 24.74], [1.94, 8.84, 24.78], [1.94, 8.82, 22.52], [3.91, 8.43, 22.63], [3.92, 8.5, 20.29], [1.89, 8.8, 20.53], [-0.89, 3.06, 31.0], [1.09, 2.64, 31.09], [1.09, 2.64, 28.92], [-0.89, 3.05, 28.92], [-0.89, 3.05, 26.83], [1.09, 2.64, 26.83], [1.08, 2.63, 24.74], [-0.9, 3.05, 24.77], [-0.92, 3.01, 22.64], [1.07, 2.63, 22.72], [1.13, 2.67, 20.65], [-0.87, 3.07, 20.61], [1.37, 4.71, 31.0], [-1.75, 11.73, 31.09], [-1.74, 11.73, 28.92], [1.38, 4.71, 28.92], [1.38, 4.71, 26.83], [-1.74, 11.73, 26.83], [-1.73, 11.75, 24.74], [1.38, 4.71, 24.76], [1.4, 4.72, 22.69], [-1.71, 11.77, 22.68], [-1.73, 11.75, 20.55], [1.38, 4.69, 20.76], [3.64, 6.36, 31.0], [0.52, 13.39, 31.09], [0.52, 13.39, 28.92], [3.64, 6.36, 28.92], [3.64, 6.36, 26.83], [0.53, 13.39, 26.83], [0.51, 13.39, 24.73], [3.64, 6.37, 24.77], [3.65, 6.39, 22.53], [0.52, 13.39, 22.64], [0.62, 13.39, 20.33], [3.66, 6.38, 20.54], [-4.3, 8.02, 31.0], [-2.31, 7.6, 31.09], [-2.31, 7.6, 28.92], [-4.3, 8.01, 28.92], [-4.29, 8.01, 26.83], [-2.31, 7.6, 26.83], [-2.32, 7.59, 24.74], [-4.31, 8.01, 24.76], [-4.34, 8.01, 22.62], [-2.33, 7.59, 22.73], [-2.33, 7.67, 20.74], [-4.29, 8.05, 20.59], [-2.03, 9.67, 31.0], [-0.05, 9.25, 31.09], [-0.04, 9.25, 28.92], [-2.03, 9.67, 28.92], [-2.03, 9.67, 26.83], [-0.04, 9.25, 26.83], [-0.03, 9.25, 24.73], [-2.02, 9.67, 24.77], [-2.01, 9.69, 22.72], [-0.02, 9.25, 22.67], [-0.14, 9.23, 20.44], [-2.04, 9.69, 20.83], [0.24, 11.32, 31.0], [2.22, 10.91, 31.09], [2.23, 10.91, 28.92], [0.24, 11.32, 28.92], [0.24, 11.32, 26.83], [2.23, 10.91, 26.83], [2.22, 10.89, 24.73], [0.25, 11.32, 24.76], [0.26, 11.32, 22.56], [2.21, 10.88, 22.63], [2.22, 10.89, 20.39], [0.24, 11.31, 20.53]], "relaxed_positions_A": [[-1.28, 9.36, 7.42], [1.28, 5.53, 7.41], [-1.27, 11.97, 7.31], [1.26, 2.92, 7.31], [3.83, 6.5, 8.89], [-3.83, 8.38, 8.89], [-0.0, 3.72, 9.46], [2.55, 3.72, 9.46], [1.28, 5.99, 9.84], [-1.28, 8.89, 9.85], [-1.28, 12.62, 11.22], [1.28, 2.25, 11.22], [-0.0, 7.44, 11.61], [2.55, 7.44, 11.61], [1.28, 4.65, 12.13], [-1.28, 10.23, 12.13], [-1.26, 12.99, 13.74], [1.24, 1.88, 13.75], [-1.33, 8.23, 13.76], [1.29, 6.61, 13.75], [-1.38, 10.18, 15.39], [1.34, 4.66, 15.41], [-0.0, 14.84, 15.8], [-2.55, 7.43, 15.97], [1.12, 2.25, 16.28], [-1.18, 12.56, 16.24], [-1.17, 8.9, 17.83], [1.16, 5.99, 17.79], [-0.17, 3.6, 18.36], [2.5, 3.68, 17.91], [-3.91, 8.28, 18.47], [3.7, 6.41, 18.43], [-1.28, 1.92, 7.42], [1.28, 12.97, 7.41], [-1.27, 4.53, 7.31], [1.26, 10.36, 7.31], [-1.27, 6.5, 8.89], [1.27, 8.38, 8.89], [-0.0, 11.16, 9.46], [-2.55, 3.72, 9.46], [-3.83, 5.99, 9.84], [3.83, 8.89, 9.85], [-1.28, 5.18, 11.22], [1.28, 9.69, 11.22], [5.1, 7.44, 11.61], [-2.55, 7.44, 11.61], [1.28, 12.09, 12.13], [-1.28, 2.79, 12.13], [-1.24, 5.57, 13.75], [1.23, 9.28, 13.71], [3.78, 8.24, 13.73], [-3.77, 6.64, 13.74], [-1.34, 2.8, 15.3], [1.31, 12.07, 15.27], [-0.01, 7.44, 15.9], [2.53, 7.43, 15.9], [1.11, 9.69, 16.18], [-1.14, 5.2, 16.27], [3.95, 8.82, 17.61], [-3.95, 5.93, 17.65], [0.05, 11.17, 18.35], [-2.56, 3.69, 17.63], [1.54, 8.55, 18.43], [-1.39, 6.44, 18.61], [-2.58, 5.56, 31.12], [-0.6, 5.15, 31.21], [-0.59, 5.15, 29.04], [-2.58, 5.56, 29.04], [-2.58, 5.56, 26.95], [-0.59, 5.15, 26.95], [-0.6, 5.15, 24.85], [-2.59, 5.55, 24.87], [-2.61, 5.55, 22.71], [-0.61, 5.14, 22.82], [-0.57, 5.12, 20.78], [-2.54, 5.58, 20.74], [-0.31, 7.22, 31.12], [1.67, 6.8, 31.21], [1.67, 6.8, 29.04], [-0.31, 7.21, 29.04], [-0.31, 7.22, 26.95], [1.68, 6.8, 26.95], [1.69, 6.82, 24.83], [-0.31, 7.22, 24.86], [-0.28, 7.24, 22.72], [1.69, 6.82, 22.74], [1.64, 6.71, 20.41], [-0.36, 7.17, 20.71], [1.96, 8.87, 31.12], [3.94, 8.45, 31.21], [3.94, 8.45, 29.04], [1.96, 8.87, 29.04], [1.96, 8.87, 26.95], [3.94, 8.46, 26.95], [3.93, 8.44, 24.84], [1.96, 8.87, 24.9], [1.96, 8.86, 22.55], [3.93, 8.46, 22.71], [3.95, 8.51, 20.27], [1.92, 8.84, 20.58], [-0.88, 3.08, 31.12], [1.1, 2.67, 31.21], [1.11, 2.67, 29.04], [-0.88, 3.08, 29.04], [-0.88, 3.08, 26.95], [1.11, 2.67, 26.95], [1.1, 2.66, 24.85], [-0.88, 3.08, 24.87], [-0.9, 3.03, 22.69], [1.08, 2.65, 22.81], [1.16, 2.7, 20.66], [-0.84, 3.11, 20.65], [1.39, 4.74, 31.12], [-1.73, 11.76, 31.21], [-1.73, 11.76, 29.04], [1.39, 4.73, 29.04], [1.39, 4.74, 26.95], [-1.73, 11.76, 26.95], [-1.7, 11.79, 24.84], [1.4, 4.74, 24.86], [1.43, 4.75, 22.78], [-1.69, 11.79, 22.78], [-1.73, 11.77, 20.5], [1.4, 4.73, 20.87], [3.66, 6.39, 31.12], [0.54, 13.41, 31.21], [0.54, 13.41, 29.04], [3.66, 6.39, 29.04], [3.66, 6.39, 26.95], [0.54, 13.42, 26.95], [0.53, 13.42, 24.83], [3.66, 6.39, 24.89], [3.68, 6.41, 22.57], [0.53, 13.43, 22.72], [0.63, 13.43, 20.29], [3.69, 6.4, 20.59], [-4.28, 8.04, 31.12], [-2.3, 7.63, 31.21], [-2.29, 7.63, 29.04], [-4.28, 8.04, 29.04], [-4.28, 8.04, 26.95], [-2.29, 7.63, 26.95], [-2.3, 7.62, 24.84], [-4.29, 8.04, 24.87], [-4.32, 8.03, 22.68], [-2.31, 7.62, 22.82], [-2.31, 7.72, 20.77], [-4.26, 8.08, 20.64], [-2.01, 9.7, 31.12], [-0.03, 9.28, 31.21], [-0.03, 9.28, 29.04], [-2.01, 9.69, 29.04], [-2.01, 9.7, 26.95], [-0.03, 9.28, 26.95], [-0.0, 9.28, 24.83], [-2.0, 9.7, 24.86], [-1.99, 9.74, 22.8], [0.0, 9.28, 22.75], [-0.12, 9.25, 20.45], [-2.02, 9.72, 20.89], [0.26, 11.35, 31.12], [2.24, 10.93, 31.21], [2.24, 10.93, 29.04], [0.26, 11.35, 29.04], [0.26, 11.35, 26.95], [2.24, 10.94, 26.95], [2.23, 10.92, 24.83], [0.26, 11.35, 24.88], [0.28, 11.35, 22.59], [2.24, 10.92, 22.72], [2.26, 10.96, 20.32], [0.26, 11.34, 20.59]], "largest_force_eV_per_A": 0.067}, "run_times": ["structure search with the learned potential PET-MAD and D3 (172 atoms): 389 s on 16 vCPUs (AMD EPYC).", "r²SCAN+rVV10 relaxation of a slab in our DFT code, 7 runs (64 to 172 atoms): 30 to 943 s each on 16 vCPUs (AMD EPYC, Intel Xeon).", "r²SCAN+rVV10 single point of a slab in our DFT code, 7 runs (64 to 172 atoms): 26 to 305 s each on 16 vCPUs (AMD EPYC, Intel Xeon)."]}